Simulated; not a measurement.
{"formula": "Rb2VO(P2O7)", "space_group": "P2_12_12_1", "property": "Bader charges", "method": {"name": "r²SCAN+U (U = 1 eV on V), with Bader's analysis of the density", "program": "our DFT code", "known_error": "In our tests on over 100 crystals, our DFT code's and VASP's mean charges of an element differed by 0.01 e in the median, and by about 0.3 e at most, in perchlorates, where our DFT code's match a calculation with all the electrons."}, "notes": ["Sites are numbered by element in the order of the structure's list, and are given only where an element's atoms differ by 0.05 e or more.", "A Bader charge is not an oxidation state: in a salt it's usually smaller, and in an alloy it also counts how the atoms share the space.", "Our own script averages the atoms' charges, and gives any maximum of the density on a bond between two like atoms of a non-metal or metalloid to those atoms.", "The remaining notes are on the crystal's structure and ground state.", "r²SCAN+U can choose the wrong magnetic order, or give one to a crystal that really has none.", "A U can give moments to a compound with one d electron that really has none, as it does the metal SrVO₃, and VO₂, whose ions really pair."], "caution": "The crystal's structure or ground state is in some doubt; see the notes after the results.", "values": {"mean_charges_e": {"Rb": 0.9, "V": 2.15, "P": 3.86, "O": -1.46}, "charges_of_unlike_sites_e": {"O1": -1.51, "O2": -1.56, "O3": -1.56, "O4": -1.51, "O5": -1.51, "O6": -1.51, "O7": -0.9, "O8": -1.61}, "mean_basin_volumes_Å3": {"Rb": 26.8, "V": 8.2, "P": 2.9, "O": 17.1}}, "structure": {"cell": {"a": 7.078, "b": 9.113, "c": 12.975}, "sites": [["Rb", "4a", 0.2269, 0.1702, 0.4079], ["Rb", "4a", 0.2285, 0.6085, 0.5912], ["V", "4a", 0.2471, 0.2414, 0.8081], ["P", "4a", 0.0056, 0.0282, 0.6521], ["P", "4a", 0.088, 0.0118, 0.1627], ["O", "4a", 0.0104, 0.6591, 0.3197], ["O", "4a", 0.0289, 0.9248, 0.0712], ["O", "4a", 0.055, 0.5609, 0.9553], ["O", "4a", 0.0542, 0.1694, 0.7123], ["O", "4a", 0.0908, 0.9254, 0.2647], ["O", "4a", 0.1335, 0.4379, 0.7834], ["O", "4a", 0.1765, 0.195, 0.9204], ["O", "4a", 0.1954, 0.9299, 0.6494]], "relaxed_in": "r²SCAN+U (U = 1 eV on V)", "starting_structure": "a measured one from the Crystallography Open Database"}, "ground_state": {"method": "r²SCAN+U", "program": "our DFT code", "energy_above_hull_meV_per_atom": 0, "magnetic_order": "ferromagnetic", "kind_of_order_is_decided_in_this_method": false}, "notes_on_the_results": {"notes": ["The basins leave out 2% of the cell, where the density is under 0.001 electrons per bohr³.", "The remaining notes are on the crystal's structure and ground state.", "The magnetic order is undecided, since the lowest states are too close to rank with confidence."]}, "run_times": {"this_property": ["Our DFT code, r²SCAN+U single point with Bader charges (52 atoms, 48 k-points, spin-polarised): 3.2 min on 16 vCPUs (AMD EPYC)."]}}